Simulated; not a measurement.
{"formula": "RbCaMn2Br8", "space_group": "P-3", "property": "electric field gradients and quadrupole couplings", "method": {"name": "r²SCAN+U+rVV10 (U = 1.7 eV on Mn)", "program": "dft", "known_error": "In our tests on 74 crystals, none a known magnet or with a U, 83 quadrupole couplings lay typically 10% from the measured ones, but small ones can be far off, and in four salts with nearly degenerate d orbitals Fe's Mössbauer splittings were mostly 1.6 to 3 times too large."}, "notes": ["The gradients are for atoms at rest. Vzz is the tensor's principal value of largest size. A coupling is the size of eQVzz/h, for the isotope's tabulated quadrupole moment Q (Stone, IAEA, INDC(NDS)-0833, 2021). A site's number counts its element's sites in the structure's order.", "The gradients are those of the magnetic state, whose order, uneven filling of the orbitals or slight distortion can give a site a gradient or an asymmetry that the structure's symmetry forbids. Where it makes a site's atoms differ, the largest is given. An NQR line leaves out the hyperfine field of that order, which would split it.", "The remaining notes are on the crystal's structure and ground state.", "r²SCAN+U+rVV10 can choose the wrong magnetic order, or give one to a crystal that really has none."], "caution": "Some of these results are doubtful; see the notes after them.", "values": {"sites": {"Rb": {"Vzz_1e21_V_per_m2": 0.05, "asymmetry": 0.0, "isotope": "87Rb", "quadrupole_coupling_size_MHz": 0.174, "highest_NQR_line_MHz": 0.087}, "Ca": {"Vzz_1e21_V_per_m2": -0.6, "asymmetry": 0.0, "isotope": "43Ca", "quadrupole_coupling_size_MHz": 0.587, "highest_NQR_line_MHz": 0.126}, "Mn": {"Vzz_1e21_V_per_m2": -0.25, "asymmetry": 0.0, "isotope": "55Mn", "quadrupole_coupling_size_MHz": 1.97, "highest_NQR_line_MHz": 0.591}, "Br1": {"Vzz_1e21_V_per_m2": 10.3, "asymmetry": 0.0, "Vzz_axis": "along c (towards a neighbouring Mn)", "isotope": "79Br", "quadrupole_coupling_size_MHz": 77.0, "highest_NQR_line_MHz": 38.5}, "Br2": {"Vzz_1e21_V_per_m2": 15.6, "asymmetry": 0.36, "Vzz_axis": "towards a neighbouring Mn", "isotope": "79Br", "quadrupole_coupling_size_MHz": 116, "highest_NQR_line_MHz": 59.3}}}, "structure": {"cell": {"a": 6.798, "c": 9.716}, "sites": [["Rb", "1a", 0, 0, 0], ["Ca", "1b", 0, 0, 0.5], ["Mn", "2d", "1/3", "2/3", 0.2487], ["Br", "2d", "1/3", "2/3", -0.0028], ["Br", "6g", 0.0218, 0.3442, 0.6794]], "relaxed_in": "r²SCAN+U+rVV10 (U = 1.7 eV on Mn)", "starting_structure": "a calculated one from the Alexandria database"}, "ground_state": {"method": "r²SCAN+U+rVV10", "program": "dft", "energy_above_hull_meV_per_atom": 117, "magnetic_order": "ferromagnetic"}, "notes_on_the_results": {"notes": ["By Löwdin's projections, Br1's p orbital along the axis of Vzz holds 1.77 electrons, and the two across it 1.87 each on average; Br2's p orbital along the axis of Vzz holds 1.76 electrons, and the two across it 1.88 each on average. These counts move charge from anions to cations, so they compare only between sites with like neighbours, and to about 0.03 electron. In our tests an imbalance of under 0.2 electron followed the gradient poorly.", "At Rb, Ca and Mn, a coarser mesh of k-points may change the gradient by up to a quarter, or by 0.04 × 10²¹ V/m² where it is small.", "The remaining notes are on the crystal's structure and ground state.", "The electrons with a U may settle in several states, and this is the lowest that a search found in this cell.", "The ground state's Fermi level lies about 0.1 eV below a gap of about 4.0 eV, with 1 hole between them for every 12 atoms.", "The crystal comes out as a metal with its U, which suits insulators: a U favours moments, and an order of charges or orbitals that would open a gap can be missed."]}, "run_times": {"this_property": ["r²SCAN+U+rVV10 single point with electric field gradients, 2 runs (12 atoms, spin-polarised): 28 s (288 k-points) and 94 s (648 k-points) on 16 vCPUs.", "r²SCAN+U+rVV10 single point (12 atoms, 288 k-points, spin-polarised): 88 s on 16 vCPUs (Intel Xeon).", "Together these used 56 vCPU-minutes."]}}